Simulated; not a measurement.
{"material": "W₂B on F-terminated diamond(001)", "family": "contacts to diamond", "design": {"semiconductor": "diamond", "face": "(001)", "contact": "W2B", "termination": "F"}, "name": "W₂B on F-terminated diamond(001)", "semiconductor": "diamond", "semiconductor_face": "(001)", "contact": "W2B", "contact_structure": "relaxed from COD 1511333", "contact_space_group": "I4/mcm", "spin": "none, so any magnetic order is left out", "terminating_element": "F", "segregated_element": null, "method": "Periodic cells of alternating semiconductor and contact, each with two interfaces and its own orientation of the contact, which takes the strain. The learned potential PET-MAD chose each cell's endings and arrangement. Our DFT code then relaxed all but the semiconductor's middle in r²SCAN (PAW, 480 eV). A barrier joins r²SCAN's Fermi level to the bulk's HSE06 band edges through the electrostatic potential in that middle, with spin–orbit coupling in the valence edge. It and the interface energy are means of the cell's two interfaces. The interface energy is against the bulk semiconductor and the strained contact, whose strain energy is the learned potential's, at the chemical potentials given, which are in the middle of any range that is left free, and against the pure element for any added atoms. That with no reservoir has each cell at the potentials that favour it least, of those that the two crystals allow. A relaxation has settled once its forces are under 0.12 eV/Å and the next step promises under 0.03 eV, or once they are under 0.35 eV/Å and two steps have gained under 0.03 eV.", "check_against_measurements": {"summary": "This method failed its comparison with measurements on such contacts. Against published hole barriers of 38 contacts on bare or terminated diamond, it was 0.62 eV off (root mean square), and 0.31 eV too high on average. The difference between two contacts or terminations was 0.66 eV off, which ties with the 0.67 eV of predicting none. Compounds and interface energies are unchecked. That comparison came before terminated faces were made to keep their order, and a rerun of most of those cases was no better. The calculated gap is 5.30 eV, against a measured 5.47 (as quoted by Baumann and Nemanich, Journal of Applied Physics 83, 2072, 1998). So these values are this method's, and aren't known to be a real contact's.", "properties": {}}, "notes": ["with one cell, the barrier is that of the arrangement found, and another search could give a different one", "the interface energy includes the added atoms' binding, against their own gas or crystal, so it can be negative", "every interface is clean and at 0 K; the search lets the outer 3 to 4 Å of each crystal mix, which for a reactive metal can take up most or all of the contact, as that may be only 11 Å thick", "the search is short and can miss the lowest arrangement, and the barriers have no image lowering or band bending", "the k-mesh is shifted to leave out the zone's centre, so states at a band's very edge aren't sampled; a negative barrier means that the Fermi level lies in the band, and its size is rough", "VASP supplied the band edges' small steps from the k-mesh to the true extrema, and the spin–orbit shift", "each face has one terminating atom for each of its outer atoms, and the search favoured arrangements that keep that layer on it under the contact"], "electron_barrier_eV": 0.78, "hole_barrier_eV": 4.52, "hse06_band_gap_eV": 5.3, "interface_energy_J_per_m2": -1.45, "interface_energy_with_no_reservoir_J_per_m2": -1.28, "values_are": "means over the cells", "cells_without_a_result": 0, "barrier_standard_error_eV": 0.23, "barrier_standard_error_is": "from the 0.23 eV by which such a contact's cells usually scatter", "chemical_potentials_against_the_elements_eV": {"C": 0.0, "W": -0.2, "B": -0.4}, "cells": [{"contact_face": "(110)", "contact_strains_percent": [5.8, -3.9], "area_angstrom2": 38.0, "formula": "C132B16F12W28", "electron_barrier_eV": 0.78, "hole_barrier_eV": 4.52, "interface_energy_J_per_m2": -1.45, "k_mesh": [6, 4, 1], "largest_force_eV_per_angstrom": 0.336, "relaxation_settled": true, "thickest_mixed_layer_angstrom": 0.0, "contact_atoms": 44, "contact_atoms_over_3.6_angstrom_from_the_semiconductors": 44, "structure_from_the_learned_potential": {"lattice_angstrom": [[5.035, 0.0, 0.0], [0.0, 7.553, 0.0], [-2.396, -3.874, 38.496]], "species": ["W", "W", "W", "W", "W", "W", "B", "B", "B", "B", "W", "W", "F", "F", "F", "F", "F", "F", "C", "C", "C", "C", "C", "C", "C", "C", "C", "C", "C", "C", "C", "C", "C", "C", "C", "C", "C", "C", "C", "C", "C", "C", "C", "C", "C", "C", "C", "C", "C", "C", "C", "C", "C", "C", "C", "C", "C", "C", "C", "C", "C", "C", "C", "C", "C", "C", "C", "C", "C", "C", "C", "C", "C", "C", "C", "C", "C", "C", "C", "C", "C", "C", "C", "C", "C", "C", "C", "C", "C", "C", "C", "C", "C", "C", "C", "C", "C", "C", "C", "C", "C", "C", "C", "C", "C", "C", "C", "C", "C", "C", "C", "C", "C", "C", "C", "C", "C", "C", "C", "C", "C", "C", "C", "C", "C", "C", "C", "C", "C", "C", "C", "C", "C", "C", "C", "C", "C", "C", "C", "C", "C", "C", "C", "C", "C", "C", "C", "C", "C", "C", "F", "F", "F", "F", "F", "F", "W", "W", "B", "B", "B", "B", "W", "W", "W", "W", "W", "W", "W", "W", "B", "B", "B", "B", "W", "W", "W", "W", "W", "W", "W", "W", "B", "B", "B", "B", "W", "W"], "cartesian_positions_angstrom": [[3.7, 1.188, -15.024], [1.18, 4.964, -15.017], [1.183, 7.562, -14.774], [3.702, 3.774, -14.746], [3.699, 6.148, -13.49], [1.18, 2.364, -13.475], [2.793, 0.655, -12.965], [4.609, 0.654, -12.963], [2.087, 4.437, -12.96], [0.278, 4.438, -12.943], [1.182, 6.454, -12.46], [3.697, 2.682, -12.428], [1.213, 6.304, -10.11], [3.794, 3.766, -10.121], [1.261, 1.262, -10.095], [3.774, 6.304, -10.109], [1.248, 3.774, -10.093], [3.805, 1.264, -10.084], [3.326, 6.303, -8.817], [1.717, 1.257, -8.805], [1.709, 3.774, -8.809], [3.322, 3.767, -8.805], [3.329, 1.262, -8.793], [1.72, 6.3, -8.793], [3.698, 5.037, -8.031], [3.701, 7.556, -8.012], [1.338, 7.552, -8.015], [1.338, 5.038, -8.024], [3.702, 2.518, -8.012], [1.343, 2.518, -8.013], [5.037, 7.555, -7.202], [0.004, 2.518, -7.204], [0.002, 5.029, -7.212], [2.521, 7.557, -7.028], [2.52, 2.52, -7.027], [2.52, 5.036, -7.034], [5.039, 6.292, -6.283], [5.034, 1.261, -6.276], [5.037, 3.776, -6.276], [2.522, 6.295, -6.182], [2.519, 3.778, -6.176], [2.52, 1.262, -6.176], [1.251, 6.294, -5.341], [3.792, 6.293, -5.342], [1.246, 3.78, -5.334], [3.792, 3.781, -5.335], [1.248, 1.258, -5.34], [3.79, 1.257, -5.336], [3.791, 5.04, -4.447], [1.245, 5.039, -4.448], [3.791, 7.55, -4.45], [3.79, 2.518, -4.45], [1.246, 2.517, -4.451], [1.244, 7.553, -4.452], [2.518, 0.0, -3.561], [2.518, 2.518, -3.561], [2.518, 5.036, -3.561], [0.0, 0.0, -3.561], [0.0, 2.518, -3.561], [0.0, 5.036, -3.561], [2.518, 1.259, -2.67], [2.518, 3.777, -2.67], [2.518, 6.294, -2.67], [0.0, 1.259, -2.67], [0.0, 3.777, -2.67], [5.036, 6.294, -2.67], [3.777, 6.294, -1.78], [3.777, 1.259, -1.78], [3.777, 3.777, -1.78], [1.259, 6.294, -1.78], [1.259, 1.259, -1.78], [1.259, 3.777, -1.78], [3.777, 7.553, -0.89], [3.777, 2.518, -0.89], [3.777, 5.036, -0.89], [1.259, 7.553, -0.89], [1.259, 2.518, -0.89], [1.259, 5.036, -0.89], [0.0, 5.036, 0.0], [0.0, 0.0, 0.0], [0.0, 2.518, 0.0], [2.518, 5.036, 0.0], [2.518, 0.0, 0.0], [2.518, 2.518, 0.0], [0.0, 6.294, 0.89], [0.0, 1.259, 0.89], [0.0, 3.777, 0.89], [2.518, 6.294, 0.89], [2.518, 1.259, 0.89], [2.518, 3.777, 0.89], [1.259, 3.777, 1.78], [1.259, 6.294, 1.78], [1.259, 1.259, 1.78], [3.777, 3.777, 1.78], [3.777, 6.294, 1.78], [3.777, 1.259, 1.78], [1.259, 5.036, 2.67], [1.259, 7.553, 2.67], [1.259, 2.518, 2.67], [3.777, 5.036, 2.67], [3.777, 7.553, 2.67], [3.777, 2.518, 2.67], [2.518, 2.518, 3.561], [2.518, 5.036, 3.561], [2.518, 0.0, 3.561], [5.036, 2.518, 3.561], [5.036, 5.036, 3.561], [5.036, 0.0, 3.561], [2.516, 1.259, 4.444], [2.518, 3.776, 4.444], [2.517, 6.294, 4.443], [-0.003, 6.293, 4.456], [5.034, 3.776, 4.454], [5.036, 1.26, 4.455], [3.762, 1.262, 5.337], [1.272, 6.296, 5.336], [1.272, 3.779, 5.338], [3.759, 6.294, 5.339], [3.762, 3.779, 5.34], [1.274, 1.263, 5.339], [3.76, 5.036, 6.23], [3.76, 2.519, 6.225], [1.27, 2.521, 6.227], [3.761, 0.002, 6.221], [1.272, 5.038, 6.226], [1.274, 0.003, 6.224], [0.0, 5.04, 7.067], [5.033, -0.002, 7.06], [5.032, 2.518, 7.064], [2.516, 2.514, 7.17], [2.514, 5.04, 7.171], [2.519, 0.001, 7.164], [5.034, 6.3, 7.919], [0.0, 3.776, 7.917], [5.034, 1.258, 7.919], [2.517, 6.3, 8.095], [2.516, 3.777, 8.09], [2.516, 1.255, 8.096], [3.856, 6.293, 8.903], [1.179, 6.294, 8.902], [1.179, 3.777, 8.901], [3.852, 3.775, 8.904], [3.851, 1.257, 8.91], [1.179, 1.26, 8.914], [4.236, 2.518, 9.679], [0.805, 5.038, 9.683], [0.797, 7.546, 9.688], [4.23, 5.034, 9.694], [0.806, 2.523, 9.704], [4.223, 7.549, 9.698], [1.293, 5.033, 10.976], [3.753, 7.553, 10.979], [1.249, 2.524, 10.999], [3.776, 5.039, 10.984], [1.267, -0.007, 11.002], [3.736, 2.528, 11.007], [1.306, 6.366, 13.307], [3.829, 2.58, 13.34], [2.915, 0.563, 13.832], [4.735, 0.563, 13.843], [2.22, 4.335, 13.844], [0.397, 4.336, 13.846], [3.822, 6.046, 14.36], [1.31, 2.276, 14.373], [1.31, 7.453, 15.632], [3.828, 3.689, 15.655], [3.823, 1.092, 15.9], [1.306, 4.867, 15.906], [1.307, 2.462, 17.047], [3.824, 6.241, 17.047], [2.744, 4.262, 17.73], [0.233, 0.484, 17.723], [-0.133, 4.262, 17.731], [2.377, 0.484, 17.725], [1.305, 6.101, 18.358], [3.823, 2.323, 18.358], [3.822, 4.877, 19.689], [1.304, 1.099, 19.689], [1.306, 3.669, 19.691], [3.823, 7.447, 19.691], [3.823, 2.324, 21.02], [1.305, 6.101, 21.019], [-0.134, 4.262, 21.649], [2.376, 0.484, 21.655], [2.742, 4.261, 21.649], [0.232, 0.483, 21.657], [3.821, 6.24, 22.33], [1.303, 2.461, 22.33]]}, "structure_relaxed_in_r2scan": {"lattice_angstrom": [[5.035, 0.0, 0.0], [0.0, 7.553, 0.0], [-2.434, -3.878, 39.525]], "species": ["W", "W", "W", "W", "W", "W", "B", "B", "B", "B", "W", "W", "F", "F", "F", "F", "F", "F", "C", "C", "C", "C", "C", "C", "C", "C", "C", "C", "C", "C", "C", "C", "C", "C", "C", "C", "C", "C", "C", "C", "C", "C", "C", "C", "C", "C", "C", "C", "C", "C", "C", "C", "C", "C", "C", "C", "C", "C", "C", "C", "C", "C", "C", "C", "C", "C", "C", "C", "C", "C", "C", "C", "C", "C", "C", "C", "C", "C", "C", "C", "C", "C", "C", "C", "C", "C", "C", "C", "C", "C", "C", "C", "C", "C", "C", "C", "C", "C", "C", "C", "C", "C", "C", "C", "C", "C", "C", "C", "C", "C", "C", "C", "C", "C", "C", "C", "C", "C", "C", "C", "C", "C", "C", "C", "C", "C", "C", "C", "C", "C", "C", "C", "C", "C", "C", "C", "C", "C", "C", "C", "C", "C", "C", "C", "C", "C", "C", "C", "C", "C", "F", "F", "F", "F", "F", "F", "W", "W", "B", "B", "B", "B", "W", "W", "W", "W", "W", "W", "W", "W", "B", "B", "B", "B", "W", "W", "W", "W", "W", "W", "W", "W", "B", "B", "B", "B", "W", "W"], "cartesian_positions_angstrom": [[3.74, 1.193, -15.593], [1.223, 4.97, -15.594], [1.223, 7.557, -15.385], [3.741, 3.778, -15.382], [3.741, 6.154, -14.053], [1.223, 2.377, -14.051], [2.837, 0.651, -13.488], [4.646, 0.651, -13.49], [2.128, 4.428, -13.49], [0.319, 4.428, -13.486], [1.225, 6.477, -13.128], [3.74, 2.702, -13.126], [1.234, 6.294, -10.098], [3.78, 3.785, -10.095], [1.252, 1.257, -10.098], [3.774, 6.29, -10.095], [1.255, 3.773, -10.095], [3.776, 1.252, -10.087], [3.326, 6.292, -8.828], [1.704, 1.259, -8.83], [1.705, 3.775, -8.829], [3.326, 3.776, -8.823], [3.325, 1.258, -8.818], [1.703, 6.296, -8.832], [3.701, 5.036, -8.021], [3.698, 7.549, -8.02], [1.338, 7.553, -8.023], [1.34, 5.036, -8.024], [3.697, 2.518, -8.018], [1.336, 2.516, -8.022], [5.036, 7.552, -7.21], [0.0, 2.518, -7.209], [0.003, 5.037, -7.209], [2.518, 7.553, -7.033], [2.515, 2.518, -7.033], [2.52, 5.034, -7.034], [5.037, 6.296, -6.283], [5.034, 1.258, -6.284], [5.035, 3.777, -6.284], [2.518, 6.293, -6.18], [2.518, 3.776, -6.179], [2.516, 1.259, -6.18], [1.246, 6.294, -5.34], [3.791, 6.294, -5.341], [1.245, 3.774, -5.34], [3.79, 3.774, -5.34], [1.244, 1.26, -5.34], [3.788, 1.26, -5.341], [3.789, 5.034, -4.452], [1.247, 5.034, -4.452], [3.79, 7.554, -4.451], [3.79, 2.517, -4.448], [1.245, 2.517, -4.448], [1.246, 7.554, -4.451], [2.518, 0.0, -3.561], [2.518, 2.518, -3.561], [2.518, 5.036, -3.561], [0.0, 0.0, -3.561], [0.0, 2.518, -3.561], [0.0, 5.036, -3.561], [2.518, 1.259, -2.67], [2.518, 3.777, -2.67], [2.518, 6.294, -2.67], [0.0, 1.259, -2.67], [0.0, 3.777, -2.67], [5.036, 6.294, -2.67], [3.777, 6.294, -1.78], [3.777, 1.259, -1.78], [3.777, 3.777, -1.78], [1.259, 6.294, -1.78], [1.259, 1.259, -1.78], [1.259, 3.777, -1.78], [3.777, 7.553, -0.89], [3.777, 2.518, -0.89], [3.777, 5.036, -0.89], [1.259, 7.553, -0.89], [1.259, 2.518, -0.89], [1.259, 5.036, -0.89], [0.0, 5.036, 0.0], [0.0, 0.0, 0.0], [0.0, 2.518, 0.0], [2.518, 5.036, 0.0], [2.518, 0.0, 0.0], [2.518, 2.518, 0.0], [0.0, 6.294, 0.89], [0.0, 1.259, 0.89], [0.0, 3.777, 0.89], [2.518, 6.294, 0.89], [2.518, 1.259, 0.89], [2.518, 3.777, 0.89], [1.259, 3.777, 1.78], [1.259, 6.294, 1.78], [1.259, 1.259, 1.78], [3.777, 3.777, 1.78], [3.777, 6.294, 1.78], [3.777, 1.259, 1.78], [1.259, 5.036, 2.67], [1.259, 7.553, 2.67], [1.259, 2.518, 2.67], [3.777, 5.036, 2.67], [3.777, 7.553, 2.67], [3.777, 2.518, 2.67], [2.518, 2.518, 3.561], [2.518, 5.036, 3.561], [2.518, 0.0, 3.561], [5.036, 2.518, 3.561], [5.036, 5.036, 3.561], [5.036, 0.0, 3.561], [2.519, 1.259, 4.444], [2.517, 3.776, 4.444], [2.517, 6.295, 4.444], [-0.004, 6.294, 4.453], [5.036, 3.777, 4.456], [5.036, 1.258, 4.456], [3.763, 1.258, 5.339], [1.27, 6.293, 5.334], [1.274, 3.777, 5.34], [3.76, 6.296, 5.338], [3.762, 3.776, 5.338], [1.275, 1.259, 5.339], [3.762, 5.036, 6.226], [3.764, 2.518, 6.226], [1.275, 2.517, 6.228], [3.762, -0.0, 6.228], [1.27, 5.037, 6.226], [1.271, -0.002, 6.224], [-0.002, 5.035, 7.066], [5.036, -0.001, 7.066], [5.037, 2.516, 7.066], [2.521, 2.516, 7.17], [2.517, 5.036, 7.168], [2.515, -0.002, 7.169], [5.035, 6.294, 7.918], [0.0, 3.775, 7.918], [5.036, 1.258, 7.92], [2.518, 6.293, 8.095], [2.518, 3.776, 8.093], [2.516, 1.258, 8.095], [3.856, 6.291, 8.904], [1.18, 6.293, 8.904], [1.18, 3.774, 8.902], [3.855, 3.776, 8.906], [3.854, 1.259, 8.906], [1.18, 1.256, 8.908], [4.226, 2.518, 9.714], [0.814, 5.034, 9.708], [0.807, 7.549, 9.71], [4.228, 5.034, 9.711], [0.814, 2.517, 9.713], [4.221, 7.551, 9.71], [1.264, 5.028, 10.978], [3.777, 7.549, 10.978], [1.269, 2.511, 10.979], [3.783, 5.034, 10.979], [1.261, 0.006, 10.981], [3.771, 2.52, 10.987], [1.306, 6.376, 13.897], [3.825, 2.596, 13.893], [2.92, 0.549, 14.258], [4.729, 0.549, 14.26], [2.211, 4.325, 14.257], [0.401, 4.325, 14.261], [3.823, 6.052, 14.822], [1.307, 2.276, 14.823], [1.307, 7.454, 16.154], [3.825, 3.678, 16.155], [3.824, 1.092, 16.362], [1.307, 4.868, 16.362], [1.307, 2.43, 17.508], [3.824, 6.207, 17.51], [2.646, 4.268, 18.213], [0.132, 0.492, 18.213], [-0.032, 4.268, 18.213], [2.482, 0.492, 18.213], [1.307, 6.13, 18.825], [3.825, 2.353, 18.825], [3.825, 4.883, 20.147], [1.306, 1.107, 20.147], [1.307, 3.701, 20.149], [3.824, 7.479, 20.149], [3.824, 2.352, 21.471], [1.307, 6.128, 21.471], [-0.036, 4.268, 22.083], [2.478, 0.492, 22.083], [2.65, 4.268, 22.083], [0.137, 0.492, 22.083], [3.825, 6.208, 22.785], [1.307, 2.431, 22.786]]}}], "notes_on_the_results": {"notes": ["the search could add or remove atoms at the chemical potentials given, as if from a reservoir, and the interface energy includes what that gained; had the two crystals been their only source, with pure elements left over, the same cells would give −1.28 J/m², or less if those elements reacted in turn"]}, "run_times": ["structure search with the learned potential PET-MAD (188 atoms): 1,165 s on 16 vCPUs (AMD EPYC).", "r²SCAN relaxation in our DFT code (188 atoms): 609 s on 16 vCPUs (Intel Xeon).", "r²SCAN single point in our DFT code (188 atoms): 809 s on 16 vCPUs (Intel Xeon)."]}